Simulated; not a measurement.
{"formula": "VNi3", "space_group": "I4/mmm", "property": "relaxed structure and ground state", "method": {"name": "rev-vdW-DF2", "program": "VASP 6.6.1", "in_general": "The crystal is relaxed with density functional theory in VASP, a plane-wave PAW code, using rev-vdW-DF2, a nonlocal van der Waals functional, with spin. DFT starts from a learned potential's guess (PET-MAD or PET-OMat) where that lies near the starting structure, and from the starting structure too where the guess goes far. A few collinear magnetic orders are tried wherever a moment survives, and the relaxation keeps the starting symmetry unless such an order lowers it. All this is at 0 K, for perfectly ordered crystals, without zero-point energy, spin–orbit coupling or a Hubbard U. VASP gives the energies, forces and stresses, and our own optimiser moves the atoms and the cell, with the stress corrected for the finite cutoff."}, "structure": {"cell": {"a": 3.506, "c": 7.167}, "sites": [["V", "2a", 0, 0, 0], ["Ni", "2b", 0, 0, 0.5], ["Ni", "4d", 0, 0.5, 0.25]], "relaxed_in": "rev-vdW-DF2", "starting_structure": "a measured one from the Crystallography Open Database", "before_relaxation": {"space_group": "I4/mmm", "cell": {"a": 3.54, "c": 7.22}, "sites": [["V", "2a", 0, 0, 0], ["Ni", "2b", 0, 0, 0.5], ["Ni", "4d", 0, 0.5, 0.25]]}}, "values": {"volume_Å3_per_atom": 11.01, "density_g_per_cm3": 8.56, "formation_energy_eV_per_atom": -0.263, "band_gap_eV": 0.0, "magnetic_order": "none"}, "measured": ["Measured at an unlisted temperature: a = 3.540 Å and c = 7.220 Å (High Temp. Alloys: Theory Des., Conf. Proc., page 115, 1984; COD 1537762). The relaxed volume is 2.6% smaller."], "notes_on_the_results": {"notes": ["Relaxed VNi₃: space group I4/mmm, 4 atoms in the primitive cell, 11.01 Å³ per atom, 8.56 g/cm³", "Neighbours: V has 12 Ni (4 at 2.48 and 8 at 2.51 Å) [cuboctahedron]. Ni1 has 4 V at 2.48 Å and 8 Ni at 2.51 Å [cuboctahedron]. Ni2 has 8 Ni (4 at 2.48 and 4 at 2.51 Å) and 4 V at 2.51 Å [cuboctahedron]. The shortest V–V distance is 3.51 Å.", "Formation energy: −0.263 eV per atom, from bcc V (space group Im-3m) and ferromagnetic fcc Ni (space group Fm-3m).", "Magnetism: no moments. No lower state came from starting with parallel or opposed spins.", "Band gap (rev-vdW-DF2): none, so it is a metal. The density of states at the Fermi level, averaged over about 0.1 eV, is 0.63 per eV per atom."]}, "run_times": {"this_calculation": ["VASP, rev-vdW-DF2 single point, 8 runs (light settings): from 36 s (4 atoms, 600 k-points) to 5.3 min (8 atoms, 300 k-points, spin-polarised) on 16 vCPUs, summing to 17 min.", "The learned potential PET-OMat, finite-difference Hessian to precondition DFT's relaxation, 2 runs (4 atoms): 6 to 9 s each on 4 vCPUs (AMD EPYC).", "VASP, rev-vdW-DF2 relaxation, 2 runs (4 atoms): 2.2 min (432 k-points, 4 steps) and 6.0 min (15×15×15 k-mesh, 3 steps) on 16 vCPUs.", "VASP, rev-vdW-DF2 single point with band energies (4 atoms, 972 k-points, bands at 307 k-points): 1.9 min on 16 vCPUs (AMD EPYC).", "Together these used 7.3 vCPU-hours."]}}